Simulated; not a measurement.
{"formula": "GaCrSe3", "space_group": "Pnma", "property": "relaxed structure and formation energy", "method": {"name": "r²SCAN", "program": "dft", "known_error": "On compounds other than oxides and halides in our tests, it missed measured formation enthalpies by 0.06 eV per atom and volumes by 1.6% on average. Its competing phases and elements may have used any of our builds. Put on one zero, their energies agreed within 0.13 meV per atom in nine of ten, but about one magnetic run in fifty ended in another state."}, "notes": ["A learned potential took the relaxation's first steps, and DFT finished it. No distortion of lower symmetry was looked for, except any that an order of spins or orbitals brings, so the crystal may be unstable against one.", "The hull is built from a list of measured and predicted phases of these elements, in the same method. Most of those were relaxed by a learned potential and then loosely by DFT, which in a few left the potential's cell as it was.", "In our tests the cohesive energies of 22 transition metals missed by 0.4 eV per atom on average, and a compound carries its elements' errors in proportion.", "A label such as Se1 counts that element's sites, in the structure's order.", "Our list of phases has no other structure of this formula, so none was compared.", "r²SCAN can choose the wrong magnetic order, or give one to a crystal that really has none."], "caution": "Some of these results are doubtful; see the notes after them.", "structure": {"cell": {"a": 10.268, "b": 3.762, "c": 12.494}, "sites": [["Ga", "4c", 0.2344, 0.25, 0.2066], ["Cr", "4c", 0.4032, 0.25, 0.89], ["Se", "4c", 0.2655, 0.25, 0.3955], ["Se", "4c", 0.4091, 0.25, 0.6817], ["Se", "4c", 0.4271, 0.25, 0.0952]], "relaxed_in": "r²SCAN", "before_relaxation": {"source": "a measured one from the Crystallography Open Database", "space_group": "Pnma", "cell": {"a": 10.118, "b": 3.734, "c": 12.392}, "sites": [["Ga", "4c", 0.2307, 0.25, 0.2052], ["Cr", "4c", 0.4025, 0.25, 0.8892], ["Se", "4c", 0.2693, 0.25, 0.3949], ["Se", "4c", 0.4154, 0.25, 0.6796], ["Se", "4c", 0.4256, 0.25, 0.0945]]}}, "values": {"formation_energy_eV_per_atom": -0.795, "energy_above_hull_meV_per_atom": 0, "cohesive_energy_eV_per_atom": 3.58, "band_gap_eV": 1.42, "gap_is_direct": false, "least_direct_gap_eV": 1.49, "density_g_per_cm3": 4.94, "volume_Å3_per_atom": 24.13, "magnetic_order": "antiferromagnetic", "kind_of_order_is_decided_in_this_method": true, "net_moment_μB_per_formula_unit": 0.0, "dimensions_of_bonding": 3, "is_polar": false, "nearest_neighbours_Å": {"Ga–Se": 2.38, "Cr–Se": 2.56}, "neighbours": {"Ga": "4 Se (1 at 2.38, 2 at 2.41 and 1 at 2.42 Å) [GaSe₄ tetrahedron, angles 102 to 117°]", "Cr": "6 Se at 2.56 to 2.60 Å [CrSe₆ octahedron, angles 82 to 95°]", "Se1": "1 Ga at 2.38 Å and 2 Cr at 2.56 Å", "Se2": "2 Ga at 2.41 Å and 1 Cr at 2.60 Å", "Se3": "1 Ga at 2.42 Å and 3 Cr (2 at 2.57 and 1 at 2.58 Å)"}, "shortest_distances_of_other_pairs_Å": {"Ga–Cr": 3.28, "Ga–Ga": 3.76, "Cr–Cr": 3.76}, "lowest_mixture_of_other_formulas": [{"formula": "Cr2Se3", "space_group": "R-3", "share_of_atoms": 0.5, "formation_energy_eV_per_atom": -0.834, "structure_is_from": "the Materials Project"}, {"formula": "Ga2Se3", "space_group": "Cc", "share_of_atoms": 0.5, "formation_energy_eV_per_atom": -0.704, "structure_is_from": "the Materials Project"}], "energy_above_that_mixture_meV_per_atom": -26}, "measured": ["Measured at an unlisted temperature: a = 10.118 Å, b = 3.734 Å and c = 12.392 Å (Lutz et al., Zeitschrift für anorganische und allgemeine Chemie 566, 55, 1988; COD 1540345). The relaxed volume is 3.1% larger. In the measured cell, the relaxed fractional coordinates put every atom within 0.07 Å of its measured place.", "Measured: volume 23.41 Å³/atom (diffraction)."], "notes_on_the_results": {"notes": ["Through its 4 Se, Ga shares edges with 2 Cr, and corners with 2 Ga (Ga–Se–Ga 103°) and 3 Cr. Through its 6 Se, Cr shares edges with 2 Ga and 4 Cr, and corners with 3 Ga.", "The formation energy is relative to α-Ga, antiferromagnetic bcc Cr and trigonal Se.", "The relaxed crystal is itself among the listed phases, one from the Materials Project, and the Materials Project or the COD lists a sample in its space group.", "The band gap is indirect, from Γ to a point near k = (0, 0.45, 0). The least direct gap lies at Γ. Here k is in the reciprocal axes of the conventional cell.", "Without a U, the gap in r²SCAN of a compound with moments on an open d shell can be several times too narrow."]}, "run_times": {"relaxation_and_ground_state": ["r²SCAN single point, 9 runs (20 atoms): from 16 s (20 k-points, light settings) to 42 s (20 k-points, spin-polarised, light settings) on 4 vCPUs (AMD EPYC), summing to 4.8 min.", "r²SCAN single point, 7 runs (spin-polarised): from 12 s (40 atoms, 12 k-points, light settings) to 25 s (20 atoms, 84 k-points) on 16 vCPUs, summing to 2.0 min.", "r²SCAN relaxation (20 atoms, 20 k-points, spin-polarised, 6 steps): 22 s on 16 vCPUs (AMD EPYC).", "r²SCAN single point with band energies, 3 runs (20 atoms, 84 k-points, spin-polarised): from 33 s (bands at 29 k-points) to 50 s (bands at 77 k-points) on 16 vCPUs (AMD EPYC), summing to 2.0 min.", "Together these used 89 vCPU-minutes."]}}